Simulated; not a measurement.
{"formula": "NdMgSn", "space_group": "I4/mmm", "property": "relaxed structure and formation energy", "method": {"name": "r²SCAN", "program": "our DFT code", "known_error": "On compounds of trivalent lanthanides with 4f in the core in our tests, it missed measured volumes by 1.5% and five formation enthalpies by 0.1 eV per atom on average. Its competing phases and elements may have used one too. Put on one zero, their energies agreed within 0.13 meV per atom in nine of ten, but about one magnetic run in fifty ended in another state."}, "notes": ["A learned potential took the relaxation's first steps, and DFT finished it. No distortion of lower symmetry was looked for, except any that an order of spins or orbitals brings, so the crystal may be unstable against one.", "The values with spin–orbit coupling rest on a further run, with no atom moved. All the others leave it out. The coupling's change in the states at the Fermi level is from a coarse mesh of k-points, which in our tests left it up to 0.06 per eV per atom off.", "The hull is built from a list of measured and predicted phases of these elements, in the same method. Most of those were relaxed by a learned potential and then loosely by DFT, which in a few left the potential's cell as it was.", "The states at the Fermi level are averaged over about 0.1 eV.", "The formation energy is relative to double hcp Nd, hcp Mg and grey Sn.", "Nd is calculated as trivalent, with its 4f electrons held in the core, so their moment and levels are left out. Its PAW file is pslibrary's, regenerated with an added f projector that was set by agreement with VASP.", "Holding 4f in the core leaves false steps in formation energy from one lanthanide to the next. The energy above the hull mostly cancels these steps. r²SCAN puts grey tin, the reference for Sn, about 0.1 eV per atom too far below white tin, the metal (against the real difference in Mehl et al., arXiv:2010.07168). So a metal's formation energy can be about 0.1 eV too high for each Sn atom, as our fit to measured intermetallics also finds, with a wide scatter. That changes its energy above the hull only where elemental Sn is a competing phase. A frozen 4f shell overstates the lanthanides' contraction. In our r²SCAN tests against measured cells, insulators' volumes were typically 2% too large with Pr or Nd and 1 to 2% too small with Dy to Tm, against 0.5% too large with Y, La or Lu.", "Its values with spin–orbit coupling are our DFT code's without it, plus the changes that VASP finds in r²SCAN, since our DFT code can't add it with our PAW files that hold 4f electrons in the core."], "caution": "Some of these results are doubtful; see the notes after them.", "structure": {"cell": {"a": 4.501, "c": 16.217}, "sites": [["Nd", "4e", 0, 0, 0.1649], ["Mg", "4c", 0, 0.5, 0], ["Sn", "4e", 0, 0, 0.3669]], "relaxed_in": "r²SCAN", "before_relaxation": {"source": "a calculated one from the Materials Project", "space_group": "I4/mmm", "cell": {"a": 4.502, "c": 16.216}, "sites": [["Nd", "4e", 0, 0, 0.1651], ["Mg", "4c", 0, 0.5, 0], ["Sn", "4e", 0, 0, 0.3665]]}}, "values": {"formation_energy_eV_per_atom": -0.704, "energy_above_hull_meV_per_atom": 0, "band_gap_eV": 0.0, "states_at_fermi_level_per_eV_per_atom": 0.39, "unenhanced_sommerfeld_coefficient_mJ_per_K2_per_mol_of_atoms": 0.92, "density_g_per_cm3": 5.81, "volume_Å3_per_atom": 27.38, "magnetic_order_without_4f_moments": "none", "formation_energy_with_spin_orbit_eV_per_atom": -0.703, "band_gap_with_spin_orbit_eV": 0.0, "states_at_fermi_level_with_spin_orbit_per_eV_per_atom": 0.39, "dimensions_of_bonding": 3, "is_polar": false, "nearest_neighbours_Å": {"Mg–Sn": 3.12, "Nd–Sn": 3.22}, "neighbours": {"Nd": "5 Sn (4 at 3.22 and 1 at 3.28 Å) and 4 Mg at 3.50 Å", "Mg": "4 Sn at 3.12 Å, 4 Mg at 3.18 Å and 4 Nd at 3.50 Å", "Sn": "4 Mg at 3.12 Å and 5 Nd (4 at 3.22 and 1 at 3.28 Å)"}, "lowest_mixture_of_other_formulas": [{"formula": "Nd2MgSn2", "space_group": "P4/mbm", "share_of_atoms": 0.833, "formation_energy_eV_per_atom": -0.777, "structure_is_by_analogy": true}, {"formula": "Mg", "share_of_atoms": 0.167}], "energy_above_that_mixture_meV_per_atom": -57}, "measured": ["The measured magnetic order is antiferromagnetic, in a commensurate pattern, by neutron diffraction, on a powder (Lemoine et al., Journal of Magnetism and Magnetic Materials, 2011). The calculation holds the 4f electrons of Nd in the core, and so leaves out their moments.", "A real order can be non-collinear, or repeat over a longer distance than any of the few arrangements that are calculated."], "notes_on_the_results": {"notes": ["Learned potentials relaxed some other structures of this formula and put them higher, and DFT didn't calculate them, so one may still be lower. The nearest are in space groups Pnma and P6_3/mmc, and are estimated to lie about 40 and 65 meV per atom higher.", "The relaxed crystal is itself among the listed phases, one from the Materials Project, and the Materials Project or the COD lists a sample in its space group.", "No lower state came from starting with parallel spins."]}, "run_times": {"relaxation_and_ground_state": ["The learned potential PET-OMat, first guess at the structure, which DFT may not use (6 atoms): 8 s on 4 vCPUs (AMD EPYC).", "Our DFT code, r²SCAN single point, 5 runs (6 atoms): from 8 s (243 k-points, light settings) to 12 s (512 k-points) on 4 vCPUs (AMD EPYC), summing to 53 s.", "Our DFT code, r²SCAN relaxation (6 atoms, 243 k-points, 7 steps): 15 s on 4 vCPUs (AMD EPYC).", "Our DFT code, r²SCAN single point with band energies (6 atoms, 288 k-points, bands at 157 k-points): 12 s on 4 vCPUs (AMD EPYC)."]}}